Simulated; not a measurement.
{"formula": "CsYbF3", "space_group": "Pm-3m", "property": "surface energy and work function", "of": {"face": "(1 1 1)", "terminations": ["Yb, with CsF3 at 1.33 Å beneath it as cut", "CsF3, with Yb at 1.32 Å beneath it as cut"]}, "method": {"name": "r²SCAN on a slab", "program": "dft", "known_error": "In our r²SCAN tests, work functions were 0.2 eV too low on average and up to 0.7 (37 faces of 16 crystals), and five elements' mean surface energies within 21% of measurement; compounds' are untested."}, "notes": ["The surface stress is rough: in our test on one face of a metal, it went from 0.8 to 1.9 N/m with the mesh and the thickness.", "The cut breaks 16.4 Cs–F (3.25 Å) and 8.2 Yb–F (2.30 Å) bonds per nm², for the two new faces together.", "The slab's two sides differ, so its energy and stress are their means, and any pair of numbers is in the order of the terminations.", "The slab is bare and stoichiometric. A learned potential (PET-OMat) chose its cut, and r²SCAN relaxed it from the crystal's own positions, with its middle held. A reconstruction may have been missed, and no other thickness was tried.", "The values leave out spin–orbit coupling.", "The remaining notes are on the crystal's structure and ground state.", "r²SCAN binds trivalent Yb too weakly, by about 0.6 eV for each Yb atom beyond its usual error, and divalent YbCl₂ by 0.4, in our tests against measurement."], "caution": "Some of these results are doubtful; see the notes after them.", "structure": {"cell": {"a": 4.591}, "sites": [["Cs", "1a", 0, 0, 0], ["Yb", "1b", 0.5, 0.5, 0.5], ["F", "3c", 0, 0.5, 0.5]], "relaxed_in": "r²SCAN", "starting_structure": "a calculated one from the Materials Project", "slab": {"atoms": 30, "thickness_A": 15.9, "surface_cell": {"a": 6.49, "b": 6.49, "gamma": 60.0}}}, "values": {"mean_surface_energy_J_per_m2": null, "work_function_eV": [3.52, 2.81], "mean_tensile_surface_stress_averaged_over_directions_N_per_m": 0.5, "outer_atoms_move_out_from_slab_middle_A": [{"Yb": -0.11}, {"Cs": 0.3, "F": -0.25}]}, "ground_state": {"method": "r²SCAN", "program": "dft", "energy_above_hull_meV_per_atom": 4, "magnetic_order": "none"}, "notes_on_the_results": {"notes": ["Those differ slightly, which adds to the error of any difference between the runs, and can by itself fail a check.", "Relaxed in a learned potential, the crystal would itself distort in this face's cell. That may have lowered the surface energy by up to 0.47 J/m², so it isn't given as a value. The slab's free planes may have distorted too, so its other values are less sure.", "The remaining notes are on the crystal's structure and ground state.", "r²SCAN puts ytterbium's filled 4f states too high, which often closes a gap. In that functional the crystal's electrons nearly fill whole bands, so the real one may well be a semiconductor.", "Spin–orbit coupling takes the ground state's density of states at the Fermi level from 0.28 to 0.00 per eV per atom."]}, "run_times": {"this_property": ["The learned potential PET-OMat, first guess at the structure, which DFT may not use (5 atoms): 8 s on 4 vCPUs (Intel Xeon).", "The learned potential PET-OMat, screening and relaxations of candidate slabs, 3 runs (at most 112 atoms): from 97 s (1 face) to 4.8 min (7 faces) on 16 vCPUs, summing to 9.0 min.", "r²SCAN relaxation in a fixed cell, 6 runs (cell with vacuum): from 48 s (30 atoms, 36 k-points, 6 steps) to 3.6 min (60 atoms, 24 k-points, 11 steps) on 16 vCPUs, summing to 11 min.", "r²SCAN single point, 9 runs: from 8 s (10 atoms, 1,215 k-points) to 2.0 min (50 atoms, 60 k-points, cell with vacuum) on 16 vCPUs (AMD EPYC), summing to 7.7 min.", "r²SCAN single point, 2 runs (5 atoms): 30 s (2,025 k-points) and 36 s (2,160 k-points) on 4 vCPUs (AMD EPYC).", "r²SCAN single point (30 atoms, 81 k-points, cell with vacuum): 7.5 min on 16 vCPUs (AMD EPYC).", "Together these used 9.5 vCPU-hours.", "These runs were for 6 cuts of its faces together."]}}